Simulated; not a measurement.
{"formula": "Yb2AlSbO6", "space_group": "I4/m", "property": "magnetic ground state among collinear orders", "method": {"name": "r²SCAN", "program": "dft", "known_error": "On compounds of Ce, Yb and the actinides in our tests, it told rightly whether a magnet has a net moment or is an antiferromagnet in 29 of 41, and gave moments to 30 of 43 that have no magnetic order. Its competing phases and elements may have used any of our builds. Put on one zero, their energies agreed within 0.13 meV per atom in nine of ten, but about one magnetic run in fifty ended in another state."}, "notes": ["The moments are spins alone, and a site's is that within a sphere whose radius is about 0.4 of its atom's shortest bond.", "The values with spin–orbit coupling rest on a further run, with no atom moved and the spins started along c. All the others leave it out.", "r²SCAN binds trivalent Yb too weakly, by about 0.6 eV for each Yb atom beyond its usual error, and divalent YbCl₂ by 0.4, in our tests against measurement.", "r²SCAN can give a metal moments that are too large, or that the real one lacks, and can choose the wrong order."], "caution": "Some of these results are doubtful; see the notes after them.", "structure": {"cell": {"a": 5.388, "c": 7.822}, "sites": [["Yb", "4d", 0, 0.5, 0.25], ["Al", "2a", 0, 0, 0], ["Sb", "2b", 0, 0, 0.5], ["O", "4e", 0, 0, 0.2444], ["O", "8h", 0.1853, 0.3026, 0]], "relaxed_in": "r²SCAN", "starting_structure": "a calculated one from the Alexandria database"}, "values": {"magnetic_order": "ferromagnetic", "kind_of_order_is_decided_in_this_method": false, "net_moment_μB_per_formula_unit": 0.19, "magnetisation_T": 0.019, "site_moments_μB": {"Yb": 0.1}, "spin_polarisation_at_fermi_level_percent": -91, "with_spin_orbit": {"net_spin_moment_μB_per_formula_unit": 0.11}, "without_it_on_the_same_k_points": {"net_spin_moment_μB_per_formula_unit": 0.18}, "list_of_orders": [{"order": "parallel spins", "energy_meV_per_magnetic_atom": 0}, {"order": "no moments", "energy_meV_per_magnetic_atom": 3.7}]}, "ground_state": {"method": "r²SCAN", "program": "dft", "energy_above_hull_meV_per_atom": 263}, "notes_on_the_results": {"notes": ["By their coarse meshes of k-points, the list's energies can be several meV off.", "The polarisation is averaged over about 0.1 eV, and is negative since it favours the minority spin.", "The magnetic order is undecided, since no order with opposed spins was tried. The values are for parallel spins. The pairs that O bridges at over 140° are Yb–O–Yb at 5.39 Å (178°) and 5.46 Å (166°).", "This is the lowest state found from two collinear starts. The list's distances and energies, per Yb, are from rougher runs with fewer k-points, on the structure relaxed from parallel spins. With the full k-points, and relaxed only where that promised a gain, the best other state lies 4.4 meV per Yb higher.", "r²SCAN puts ytterbium's filled 4f states too high, which often closes a gap, and then makes its magnetic order and spin polarisation unreliable. In that functional the crystal's electrons nearly fill whole bands, so the real one may well be a semiconductor.", "Spin–orbit coupling takes the ground state's density of states at the Fermi level from 0.70 to 1.67 per eV per atom. So large a change may come from a sharp peak, and is then unreliable.", "Its moment on Yb probably comes from its 4f states lying too high, since divalent Yb has none."]}}